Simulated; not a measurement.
{"formula": "CaLa3Ir2", "space_group": "Ibam", "property": "optical response and colour of a metal", "method": {"name": "r²SCAN", "program": "our DFT code", "known_error": "In our tests on 21 metals, its reflectance near 633 nm missed the measured one by 4 percentage points in the median, but by 19 to 28 in copper, TiN and AuAl₂, and in an earlier test by 38 in VN."}, "notes": ["The spectrum is that of independent particles, without local fields or spin–orbit coupling. The free electrons' damping isn't calculated, but taken as 0.1 eV. The transitions between bands are smeared by 0.1 eV, and their lifetimes, which would smooth peaks and dips, are left out.", "A reflectance is a flat surface's at normal incidence, and the colour is that of its mirror reflection in daylight. They and ε are means over polarisations. The film is free-standing and has that mean ε, and the sunlight is AM1.5G. The sphere is far smaller than the wavelength, and a value for a range is a mean over photon energy. The dip is the lowest clear local minimum from 390 to 750 nm, and its place is only rough.", "r²SCAN misplaces the f levels of La, so the transitions from or to them are unreliable.", "The lowest plasmon is taken as the first energy at which ε₁ rises through zero with an ε₂ under 2, or under 5 if that zero is sharp. The strongest peak of energy loss can lie far higher. Over 8 eV ε₁ often grazes zero, so the plasmon can be many eV wide, and another zero could have counted. Its energy hasn't been tested against measurement."], "structure": {"cell": {"a": 7.022, "b": 13.975, "c": 7.34}, "sites": [["Ca", "4c", 0, 0, 0], ["La", "4b", 0.5, 0, 0.25], ["La", "8g", 0, 0.235, 0.25], ["Ir", "8j", 0.2093, 0.3605, 0]], "relaxed_in": "r²SCAN", "starting_structure": "a calculated one from the Alexandria database"}, "values": {"unscreened_plasma_energy_of_free_electrons_eV": 2.48, "least_unscreened_plasma_energy_over_polarisations_eV": 2.11, "polarisation_of_plasmon_and_onset": "along c", "lowest_plasmon_eV": 11.4, "interband_onset_eV": null, "reflectance_percent": {"450 nm": 39, "550 nm": 35, "633 nm": 45, "650 nm": 48}, "permittivity_at_633_nm": {"ε1": -0.86, "ε2": 11}, "dip_in_reflectance": {"wavelength_nm": 530, "reflectance_percent": 35}, "interband_ε2": {"0.5 eV": 57, "0.75 eV": 44, "1 eV": 29, "1.25 eV": 26, "1.5 eV": 18, "2 eV": 10, "3 eV": 13, "5 eV": 7.3}, "plasmonic_quality_−ε1/ε2_at_633_nm": 0.08, "colour_CIELAB": {"L*": 68, "a*": 9, "b*": -1, "C*": 9}, "sunlight_absorbed_by_an_opaque_piece_percent": 49, "daylight_through_a_10_nm_film_percent": 43, "width_of_hyperbolic_range_eV": 0.0, "absorption_of_a_small_sphere_in_water_um2_per_um3": {"400 to 700 nm": 18, "700 to 1350 nm": 7.1}, "mean_interband_ε2_from_800_to_2500_nm": 34}, "ground_state": {"method": "r²SCAN", "program": "our DFT code", "energy_above_hull_meV_per_atom": 7, "magnetic_order": "none"}, "repeats": [{"of": "a metal's optical spectrum", "report": ["Where the record gives no value, any figure that this repeat has for it isn't a value either.", "Optical spectrum by independent particles, in VASP with r²SCAN, on the structure that r²SCAN relaxed in our DFT code, without local fields or spin–orbit coupling. It takes from our DFT code what the highest bands add to ε₁. The free electrons' damping isn't calculated, but taken as 0.1 eV. VASP smears the transitions by 0.25 eV, against 0.1 in our DFT code, so more of the lowest ones' absorption can show at 0.5 eV. VASP's usual k-meshes left some of the spectrum's values unsettled, so they are all from a denser run.", "The free electrons' plasma energy is 2.43 eV (2.5 along a, 1.8 along b and 2.9 along c). The plasmon is given for light polarised along c, where the crystal conducts best. That polarisation's ε₁ first rises through zero at 0.70 eV, but with an ε₂ of 42 that is too damped to count as a plasmon. The lowest zero that is sharp, or has little loss, is the plasmon at 11.34 eV.", "The transitions between bands give a mean ε₂ of 62 at 0.5 eV, 31 at 1 eV, 11 at 2 eV, 12 at 3 eV and 7.6 at 5 eV. Up to 8 eV, it has a peak of 12 at 3.9 eV. For light polarised along c, their ε₂ is already over 1 at 0.3 eV, the lowest energy that is looked at, so no onset is given. A clear window, in which it stays under 1 just above the plasmon, is looked for only where the plasmon lies under 5 eV.", "At 633 nm (1.96 eV) the mean ε is −0.70 + 11i, so that −ε₁/ε₂ is 0.06, and a flat surface reflects 46%, as a mean over polarisations. By axis, ε is −1.8 + 10i along a, −2.1 + 11i along b and 1.8 + 12i along c. By axis it reflects 46% along a, 49% along b and 43% along c, a contrast of 6 points.", "It reflects 38% at 450 nm, 37% at 550 nm and 48% at 650 nm, with a dip to 36% at 512 nm. In daylight that is a lightness L* of 69, with a* = 7 (red is positive and green negative) and b* = 1 (yellow is positive and blue negative), for a chroma of 7.", "An opaque piece absorbs 49% of sunlight (AM1.5G), and a free film 10 nm thick, with its ε averaged over directions, would pass 41% of daylight.", "A sphere of it in water, far smaller than the wavelength, has a cross-section for absorption, in μm² for each μm³, of 18 from 400 to 700 nm and 7.1 from 700 to 1350 nm, as means over photon energy. Between 0.5 and 5 eV its most prominent peak is at 2.16 eV, where it is 20 and ε is 0.42 + 8.6i for the polarisation that absorbs most. By 5 eV it has risen further, to 70. The sphere's plasmon needs ε₁ near −3.5 and a small ε₂.", "From 800 to 2500 nm the transitions between bands give a mean ε₂ of 33. Within that range their ε₂ is 62 at 0.5 eV, 42 at 0.75 eV, 31 at 1 eV, 25 at 1.25 eV and 18 at 1.5 eV.", "From 3.77 eV to 4.28 eV, ε₁ is negative for one polarisation and positive for another, and that is the widest of several such stretches. But to count as hyperbolic it has to be larger in size than ε₂ in both, and no such range is 0.05 eV wide. Within that stretch it comes nearest at 4.00 eV, where ε is 1.9 + 11i along a, 0.14 + 13i along b and −2.1 + 13i along c.", "These values are from the mean of the spectra on several k-meshes, whose plasma energies are 2.4, 2.4 and 2.4 eV."]}], "notes_on_the_results": {"notes": ["The free electrons' plasma energy is 2.48 eV (2.3 along a, 2.1 along b and 2.9 along c). The plasmon is given for light polarised along c, where the crystal conducts best. That polarisation's ε₁ first rises through zero at 0.50 eV, but with an ε₂ of 51 that is too damped to count as a plasmon. The lowest zero that is sharp, or has little loss, is the plasmon at 11.40 eV.", "Up to 8 eV, the mean ε₂ of the transitions between bands has a local peak of 13 at 3.9 eV. For light polarised along c, the ε₂ of the transitions between bands is already over 1 at 0.3 eV, the lowest energy that is looked at, so no onset is given. A clear window, in which it stays under 1 just above the plasmon, is looked for only where the plasmon lies under 5 eV.", "At 633 nm, by axis, ε is −1.7 + 8.8i along a, −2.4 + 11i along b and 1.6 + 12i along c. Depending on the polarisation, it reflects 45% along a, 49% along b and 43% along c, a contrast of 6 points.", "Between 0.5 and 5 eV, a small sphere of it in water absorbs with its most prominent peak at 2.15 eV, where its cross-section for each volume is 21 μm² per μm³ and ε is 0.00 + 8.2i for the polarisation that absorbs most. By 5 eV that cross-section has risen further, to 72. The sphere's plasmon needs ε₁ near −3.5 and a small ε₂.", "From 3.80 eV to 4.30 eV, ε₁ is negative for one polarisation and positive for another, and that is the widest of several such stretches. But to count as hyperbolic it has to be larger in size than ε₂ in both, and no such range is 0.05 eV wide. Within that stretch it comes nearest at 3.95 eV, where ε is 2.1 + 11i along a, 0.64 + 13i along b and −2.6 + 14i along c."]}, "run_times": {"this_property": ["Our DFT code, r²SCAN single point with independent-particle optics (12 atoms, 180 k-points, 90-point k-mesh for the optics, 277 bands, k·p interpolation between the k-points): 4.3 min on 4 vCPUs (AMD EPYC)."]}}